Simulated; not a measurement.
{"formula": "ZnS", "space_group": "P3m1", "property": "band gap under pressure", "method": {"name": "r²SCAN, from cells of slightly less and more volume with the shape and atoms relaxed, at 0 K", "program": "dft", "known_error": "In our tests of r²SCAN on nine mostly stiff crystals without moments, the gap's dE/d ln V was on average 1.0 eV from the measured one and its dE/dP 7 meV per GPa, though a soft crystal's error per GPa can be many times that."}, "notes": ["The remaining notes are on the crystal's structure and ground state.", "The gap in r²SCAN is typically 20 to 30% too narrow, by our tests."], "structure": {"cell": {"a": 3.81, "c": 56.044}, "sites": [["Zn", "1a", 0, 0, 0], ["Zn", "1a", 0, 0, 0.1112], ["Zn", "1a", 0, 0, 0.2778], ["Zn", "1a", 0, 0, 0.4444], ["Zn", "1a", 0, 0, 0.6666], ["Zn", "1a", 0, 0, 0.7778], ["Zn", "1b", "1/3", "2/3", 0.0556], ["Zn", "1b", "1/3", "2/3", 0.2222], ["Zn", "1b", "1/3", "2/3", 0.3888], ["Zn", "1b", "1/3", "2/3", 0.5555], ["Zn", "1b", "1/3", "2/3", 0.7222], ["Zn", "1b", "1/3", "2/3", 0.8889], ["Zn", "1c", "2/3", "1/3", 0.1667], ["Zn", "1c", "2/3", "1/3", 0.3333], ["Zn", "1c", "2/3", "1/3", 0.4999], ["Zn", "1c", "2/3", "1/3", 0.6111], ["Zn", "1c", "2/3", "1/3", 0.8333], ["Zn", "1c", "2/3", "1/3", 0.9445], ["S", "1a", 0, 0, 0.0416], ["S", "1a", 0, 0, 0.1528], ["S", "1a", 0, 0, 0.3194], ["S", "1a", 0, 0, 0.486], ["S", "1a", 0, 0, 0.7082], ["S", "1a", 0, 0, 0.8194], ["S", "1b", "1/3", "2/3", 0.0973], ["S", "1b", "1/3", "2/3", 0.2639], ["S", "1b", "1/3", "2/3", 0.4305], ["S", "1b", "1/3", "2/3", 0.5972], ["S", "1b", "1/3", "2/3", 0.7639], ["S", "1b", "1/3", "2/3", 0.9306], ["S", "1c", "2/3", "1/3", 0.2084], ["S", "1c", "2/3", "1/3", 0.3749], ["S", "1c", "2/3", "1/3", 0.5415], ["S", "1c", "2/3", "1/3", 0.6527], ["S", "1c", "2/3", "1/3", 0.8749], ["S", "1c", "2/3", "1/3", 0.9861]], "relaxed_in": "r²SCAN", "starting_structure": "a calculated one from the Materials Project"}, "values": {"gap_slope_with_pressure_meV_per_GPa": 58.8, "gap_slope_with_log_volume_eV": -4.62, "least_direct_gap_slope_with_log_volume_eV": -4.62, "hydrostatic_bulk_modulus_GPa": 78.6}, "measured": ["Measured on ZnS (zincblende, F-43m): bulk modulus 76.9 GPa (experimental value quoted from literature).", "Measured on ZnS (phase not stated): bulk modulus 76.3 GPa.", "Measured on ZnS (phase not stated): bulk modulus 76.9 GPa.", "Measured on ZnS (zinc-blende, F-43m): pressure slope of the gap 63.5 meV/GPa (298 K, direct gap, linear coefficient of quadratic fit, optical absorption).", "Measured on ZnS (phase not stated): pressure slope of the gap 65 meV/GPa (direct gap E0).", "Measured on ZnS (phase not stated): pressure slope of the gap 64 meV/GPa."], "ground_state": {"method": "r²SCAN", "program": "dft", "energy_above_hull_meV_per_atom": 0, "band_gap_eV": 2.72, "magnetic_order": "none"}, "notes_on_the_results": {"notes": ["With 2% less and more volume (steps of 0.02 in ln V), and the shape and atoms relaxed, the pressure changes by +1.64 and −1.50 GPa, which is a bulk modulus of 78.6 GPa. Each 1% of volume changes a by 0.34% and c by 0.32%.", "The r²SCAN gap changes by +93 meV when squeezed and by −92 meV when stretched, so dE/d ln V is −4.62 eV and dE/dP is 58.8 meV per GPa.", "The gap stays direct, so the least direct gap has nearly the same slope."]}, "run_times": {"this_property": ["r²SCAN relaxation in a fixed cell, 5 runs (36 atoms, 100 k-points): from 19 s (1 step) to 40 s (3 steps) on 16 vCPUs (AMD EPYC), summing to 2.5 min.", "r²SCAN single point with band energies, 3 runs (36 atoms, 36 k-points, bands at 19 k-points): 19 to 27 s each on 16 vCPUs (AMD EPYC), summing to 66 s.", "Together these used 57 vCPU-minutes."]}}